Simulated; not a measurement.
{"formula": "La4RuPd3", "space_group": "Pmm2", "property": "orbital make-up of the electronic states", "method": {"name": "r²SCAN, with Löwdin's projections of the states", "program": "our DFT code", "known_error": "In our tests on 61 crystals, our DFT code and VASP agreed within 0.05 eV on a centre and 1 point on a share nine times in ten, but another choice of orbitals often changes a share by 10 to 60% of itself, and typically moves a centre by 0.1 eV, or by 0.3 for an early metal's d and 0.7 for a metal's p."}, "notes": ["Our DFT code projects the states on free atoms' orbitals, made orthogonal by Löwdin's method, and our own script averages over energy, so counts and shares are approximate.", "A shell's centre is the mean energy of the middle 80% of its filled states, over all its element's atoms, and its marks are the means around their 10% and 90% points. Its count includes its share of the bonds, so a formally empty shell has one too.", "Energies are from the Fermi level, and states are counted down to −12 eV, or −17 for La 5d. A shell may have gaps between its marks, so its centre is a mean and needn't be a level. Weight in a distant band can pull a mark far out, and the centre too.", "Densities of states are of both spins, and are converged to about 5%, except beside narrow peaks and in dips. Those at the Fermi level are averaged over about 0.1 eV, so beside a steep edge they take in its tail.", "The rest of the states lies in shells that aren't named, such as most elements' outer s, or in no orbital, as between the atoms. Most metals' empty p shells aren't projected on, so their neighbours' counts and shares take in part of that weight.", "The d shell of La is wide enough to take in part of the neighbours' states, so its weight in the filled states and at the Fermi level can be too high.", "The f shell of La is empty in the free atom, so its count is mixed in from other states, and its weight in the filled states and at the Fermi level depends much on the projection."], "structure": {"cell": {"a": 3.958, "b": 4.666, "c": 10.813}, "sites": [["La", "1a", 0, 0, 0], ["La", "1b", 0, 0.5, 0.2908], ["La", "1c", 0.5, 0, 0.5337], ["La", "1d", 0.5, 0.5, 0.7977], ["Ru", "1a", 0, 0, 0.7723], ["Pd", "1b", 0, 0.5, 0.5744], ["Pd", "1c", 0.5, 0, 0.2442], ["Pd", "1d", 0.5, 0.5, 0.0791]], "relaxed_in": "r²SCAN", "starting_structure": "a calculated one from the Alexandria database"}, "values": {"filled_shells": {"La 5d": {"electrons_per_atom": 2.1, "centre_eV": -2.14, "lower_mark_eV": -3.9, "upper_mark_eV": -0.4}, "La 4f": {"electrons_per_atom": 0.2, "centre_eV": -1.97, "lower_mark_eV": -3.6, "upper_mark_eV": -0.4}, "Ru 4d": {"electrons_per_atom": 7.4, "centre_eV": -1.74, "lower_mark_eV": -2.9, "upper_mark_eV": -0.8}, "Pd 4d": {"electrons_per_atom": 9.2, "centre_eV": -3.31, "lower_mark_eV": -4.0, "upper_mark_eV": -2.4}}, "states_at_the_fermi_level_per_eV_per_atom": 0.63, "mean_states_per_eV_per_atom_in_ranges_from_the_fermi_level": {"−1.5 to 0 eV": 0.67, "−0.3 to 0 eV": 0.58, "0 to 0.3 eV": 0.64, "0 to 1.5 eV": 0.86}, "shares_at_the_fermi_level_percent": {"La 5d": 59, "Ru 4d": 7, "Pd 4d": 5, "La 4f": 5, "the rest": 23}, "states_at_the_fermi_level_per_eV_per_atom_of_its_element": {"La 5d": 0.75, "La 4f": 0.066, "Ru 4d": 0.38, "Pd 4d": 0.088}}, "ground_state": {"method": "r²SCAN", "program": "our DFT code", "energy_above_hull_meV_per_atom": 2, "magnetic_order": "none"}, "notes_on_the_results": {"notes": ["Within 1.5 eV of the Fermi level the density of states, per eV and atom and averaged over about 0.1 eV, is highest (1.18) at +1.35 eV. Within 1.5 eV of the Fermi level it is lowest (0.32) at −0.50 eV."]}, "run_times": {"this_property": ["Our DFT code, r²SCAN single point with density of states (8 atoms, 288 k-points, 1,428-point k-mesh for the density of states): 48 s on 16 vCPUs (AMD EPYC)."]}}